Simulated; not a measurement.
{"title": "The residual resistivity of ZrAl (CrB type) with Al on sites of Zr, 6.2 for each 100 of all its sites, which is 12% of its Zr sites", "composition, at.%": {"Zr": 43.8, "Al": 56.2}, "the perfect crystal": "ZrAl (CrB type), Cmcm (63)", "series": ["The residual resistivity of ZrAl (CrB type) with Al on sites of Zr", "The residual resistivity of ZrAl (CrB type) with defects, about 6 for each 100 of all the crystal's sites", "The residual resistivity of aluminides with Al on sites of the other element, about 6 for each 100 of all the crystal's sites"], "method": "The Kubo–Greenwood formula, summed by our own script on the levels and velocities of plane-wave PAW DFT in VASP 6.6.1, in r²SCAN, PBEsol and LDA, all on structures that PBEsol relaxed at 400 eV on 2×2×2 k-points. Each method has one self-consistent run on each cell, on 8 other inequivalent k-points, at 400 eV, with a Gaussian smearing of 0.1 eV and the PBE PAW datasets Al and Zr_sv. The runs have no spin, and no moments were tried. A periodic cell conducts perfectly by itself, so each one's conductivity, as a mean over directions, was summed with an added scattering rate η of 0.1 to 0.5 eV (a Lorentzian's half width), and fitted to 1/(ρ + aη) + cη. The result is the cells' mean ρ, and the extrapolation is our own. The atoms are at rest, so it leaves out phonons, as well as grain boundaries, surfaces, spin–orbit coupling and localisation beyond the cell.", "structures found by": "Three supercells of different shapes each had 96 Zr and 96 Al sites. In each, 12 random Zr atoms were replaced by Al. Each cell was shaken and relaxed on the learned potential PET-MAD, and PBEsol then relaxed its atoms and its cell. The disorder is frozen in, and wasn't annealed. We didn't calculate whether the crystal would hold so much, or would hold it in this form, so a real film may instead have other defects, clusters or a second phase.", "our tests": "We compared about 680 of our results with about 3 defects for each 100 sites, in PBEsol, with the dilute limit by another method and program, which they needn't match exactly. In hosts with ample carriers, about 530 defects with no spin gave a median of 0.99 times that limit, with four fifths between 0.78 and 1.22 times, and all between 0.3 and 2.5. Another 70 weak scatterers, whose limit is under 5 µΩ·cm, gave 0.8 to 2.3 times, and 34 that were run with spin 0.2 to 1.9. In semimetals and other hosts with few carriers, 46 gave 0.1 to 3.3 times. That leaves out the cases that we call unresolved and ten whose guests lay in another place, and no larger amount was compared. The functionals share these errors, so their spread is no bound on them.", "lab check": "This method narrowly passed its lab check on crystals. r²SCAN (or PBEsol, for three with moments) was off by a factor of 1.32 on average, where our limit for passing is 1.35, against the measured residual resistivities of 21 crystals with 2 to 26% of vacancies or solutes. It gave 0.6 to 1.3 times the measured value, but 3.5 times for one nitride whose perfect crystal is unstable. It put in the right order all ten pairs that differ only in amount, and whose measured values differ by over 20%. None had interstitials or exchanged atoms, and none was of NiAl, TiN, Ru, Mo, Rh or Ir.", "results": {"r²SCAN": {"the residual resistivity, in µΩ·cm": 139, "the same from each cell alone, µΩ·cm": [153, 137, 128], "the same from η of 0.2 to 0.6 eV, µΩ·cm": 141, "the same for the perfect crystal, which should give zero, µΩ·cm": 2.2, "states at the Fermi level, per eV and atom": 0.57, "the perfect crystal's states there": 0.55}, "PBEsol": {"the residual resistivity, in µΩ·cm": 140, "the same from each cell alone, µΩ·cm": [152, 136, 131], "the same from η of 0.2 to 0.6 eV, µΩ·cm": 141, "the same for the perfect crystal, which should give zero, µΩ·cm": 3.1, "states at the Fermi level, per eV and atom": 0.65, "the perfect crystal's states there": 0.63}, "LDA": {"the residual resistivity, in µΩ·cm": 140, "the same from each cell alone, µΩ·cm": [152, 136, 132], "the same from η of 0.2 to 0.6 eV, µΩ·cm": 141, "the same for the perfect crystal, which should give zero, µΩ·cm": 3.2, "states at the Fermi level, per eV and atom": 0.66, "the perfect crystal's states there": 0.67}}, "the methods' range, as % of their mean": 1, "the resistivity over the number of defects for each 100 of all the sites, µΩ·cm": {"r²SCAN": 22, "PBEsol": 22, "LDA": 22}, "each element's rough share of the states at the Fermi level within the atoms' spheres, in r²SCAN, %": {"Zr": 90, "Al": 10}, "the relaxed cells, in PBEsol": {"density, g/cm³": 4.86, "the perfect crystal's density, g/cm³": 5.11, "swelling over the perfect crystal with as many sites, % by volume (unsure by 0.5 points or more)": -2.1, "the largest principal strain of any cell against the perfect crystal, at equal volumes, % (unsure by up to 2 points)": 2.3, "rms move of the atoms from their sites, Å": 0.16, "shortest and typical distance from an atom of the first element to the nearest of the second, Å": {"Zr–Zr": [3.07, 3.18], "Zr–Al": [2.78, 2.85], "Al–Al": [2.54, 2.63]}}, "the first cell": {"vectors, Å": [[-6.416, 10.874, 8.569], [6.439, 10.905, -8.589], [-12.879, -0.006, -8.599]], "atoms, Å": [["Al", -8.09, 0.82, -5.34], ["Al", -14.42, 10.1, 1.05], ["Al", -6.47, 6.17, -9.69], ["Al", -12.86, 15.55, -3.29], ["Al", -6.44, 12.98, -11.88], ["Al", -12.65, 6.2, -1.11], ["Al", -12.6, 4.74, -3.23], ["Al", -11.33, 11.67, -1.09], ["Al", -11.09, 10.16, -3.26], ["Al", -4.83, 3.36, -5.41], ["Al", -11.07, 11.55, 3.25], ["Al", -11.31, 10.11, 1.06], ["Al", -9.71, 17.21, -5.53], ["Al", -9.48, 15.54, -7.54], ["Al", -9.42, 17.09, -1.12], ["Al", -9.4, 15.6, -3.3], ["Al", -9.61, 8.77, -5.44], ["Al", -9.75, 6.09, -5.44], ["Al", -9.61, 4.67, -7.58], ["Al", -9.56, 6.24, -1.06], ["Al", -9.84, 4.66, -3.25], ["Al", -8.0, 14.25, -5.37], ["Al", -8.25, 11.54, -5.38], ["Al", -8.17, 10.09, -7.55], ["Al", -7.97, 11.6, -1.1], ["Al", -8.22, 10.0, -3.25], ["Al", -7.99, 7.49, 1.08], ["Al", -8.21, 11.63, 3.25], ["Al", -7.96, 10.17, 1.08], ["Al", -1.8, 0.74, -1.08], ["Al", -8.17, 10.1, 5.36], ["Al", -6.68, 17.13, -5.39], ["Al", -6.49, 15.52, -7.55], ["Al", -6.54, 17.08, -1.11], ["Al", -6.59, 15.47, -3.2], ["Al", -0.07, 6.2, -5.31], ["Al", -6.36, 15.55, 1.09], ["Al", -6.23, 6.24, -5.38], ["Al", -6.27, 4.66, -7.51], ["Al", -6.65, 6.21, -1.1], ["Al", -6.24, 4.65, -3.26], ["Al", -0.01, 17.15, -5.38], ["Al", -6.67, 4.7, 1.02], ["Al", -4.9, 14.26, -9.61], ["Al", -5.04, 11.59, -9.71], ["Al", -4.94, 10.06, -11.85], ["Al", -4.7, 11.7, -5.37], ["Al", -4.79, 10.14, -7.49], ["Al", -4.9, 11.67, -1.06], ["Al", -4.79, 10.14, -3.23], ["Al", -4.8, 11.69, 3.23], ["Al", -4.9, 10.1, 1.08], ["Al", -4.86, 7.57, 5.38], ["Al", -17.65, 11.74, -1.14], ["Al", -4.76, 10.25, 5.37], ["Al", -3.0, 17.05, -5.38], ["Al", -3.32, 15.5, -7.58], ["Al", -3.17, 17.08, -1.07], ["Al", -3.0, 15.54, -3.18], ["Al", -3.23, 17.14, 3.21], ["Al", -3.13, 15.55, 1.07], ["Al", 1.75, 11.7, -9.66], ["Al", -4.67, 20.94, -3.22], ["Al", -3.19, 6.22, -5.3], ["Al", -3.4, 4.67, -7.47], ["Al", -3.25, 2.03, -3.16], ["Al", -3.02, 6.22, -1.05], ["Al", -3.34, 4.7, -3.23], ["Al", -3.49, 6.24, 3.28], ["Al", -3.16, 4.69, 1.13], ["Al", -8.03, 18.4, -3.26], ["Al", -1.59, 11.65, -9.72], ["Al", -1.62, 10.23, -11.84], ["Al", -1.65, 11.63, -5.41], ["Al", -1.64, 10.07, -7.56], ["Al", -1.62, 14.21, -1.02], ["Al", -1.61, 7.52, -3.22], ["Al", -1.57, 11.55, -1.03], ["Al", -1.59, 10.18, -3.2], ["Al", -14.51, 11.64, -5.4], ["Al", -1.6, 10.09, 1.11], ["Al", -14.38, 11.63, -1.12], ["Al", -14.45, 10.07, -3.28], ["Al", 0.17, 17.13, -1.05], ["Al", -0.11, 15.57, -3.18], ["Al", -12.63, 17.07, -5.47], ["Al", -12.98, 15.48, -7.58], ["Al", -0.23, 6.23, -1.07], ["Al", -0.13, 4.66, -3.21], ["Al", -12.77, 6.23, -5.36], ["Al", -12.98, 4.69, -7.52], ["Al", 1.53, 11.65, -5.35], ["Al", 1.6, 10.12, -7.5], ["Al", -11.31, 11.59, -9.72], ["Al", 1.5, 10.11, -3.26], ["Al", -11.06, 11.66, -5.42], ["Al", -11.05, 10.08, -7.54], ["Al", -9.92, 17.09, -9.73], ["Al", -9.91, 15.5, -11.85], ["Al", -11.19, 18.48, -7.63], ["Al", -4.95, 11.66, -13.97], ["Al", -11.23, 21.14, -7.61], ["Al", -9.51, 6.29, -9.69], ["Al", -9.58, 4.74, -11.79], ["Al", -7.85, 11.72, -13.95], ["Al", 4.84, 10.17, -7.5], ["Al", -7.85, 11.71, -9.73], ["Al", -7.84, 10.14, -11.86], ["Zr", -7.97, 3.74, -5.34], ["Zr", -8.09, 18.09, -7.81], ["Zr", -6.45, 9.02, -9.58], ["Zr", -12.79, 12.61, -3.35], ["Zr", -12.81, 9.09, -1.16], ["Zr", -11.15, 14.64, -1.26], ["Zr", -11.13, 7.35, -3.29], ["Zr", -4.78, 18.09, -7.37], ["Zr", -9.65, 20.07, -5.43], ["Zr", -9.6, 12.71, -7.69], ["Zr", -3.25, 9.16, -9.74], ["Zr", -9.59, 12.72, -3.14], ["Zr", -9.63, 1.76, -7.53], ["Zr", -9.66, 9.12, -0.96], ["Zr", -3.37, 12.65, -11.79], ["Zr", -7.97, 7.16, -7.44], ["Zr", -8.06, 14.49, -0.89], ["Zr", -8.06, 7.05, -3.4], ["Zr", -1.72, 3.63, -5.41], ["Zr", -1.69, 3.59, -1.08], ["Zr", -1.51, 18.17, -3.15], ["Zr", -6.41, 20.03, -5.33], ["Zr", -6.46, 12.63, -7.38], ["Zr", 0.03, 9.14, -9.73], ["Zr", -6.46, 12.54, -3.32], ["Zr", -0.06, 9.09, -5.39], ["Zr", -6.47, 12.67, 1.17], ["Zr", -6.48, 9.18, -5.38], ["Zr", -12.84, 12.62, 1.16], ["Zr", -6.45, 9.09, -1.16], ["Zr", -6.31, 1.76, -3.24], ["Zr", -6.45, 9.16, 3.3], ["Zr", -0.03, 12.63, -7.57], ["Zr", -11.13, 18.0, -3.17], ["Zr", -4.88, 14.69, -5.26], ["Zr", -4.76, 7.26, -7.63], ["Zr", -4.76, 14.6, -1.13], ["Zr", -4.78, 7.26, -3.07], ["Zr", -4.79, 14.61, 3.28], ["Zr", -4.9, 7.15, 0.92], ["Zr", -11.3, 3.81, -9.69], ["Zr", -9.62, 8.98, 3.13], ["Zr", -3.25, 12.63, -7.66], ["Zr", -3.18, 19.91, -1.0], ["Zr", -3.19, 12.66, -3.15], ["Zr", 3.27, 9.2, -5.33], ["Zr", -3.22, 12.63, 1.06], ["Zr", -4.84, 3.77, -0.94], ["Zr", -4.87, 17.93, -3.3], ["Zr", -3.19, 9.09, -5.33], ["Zr", -9.65, 12.62, 0.97], ["Zr", -3.22, 9.12, -1.04], ["Zr", -3.26, 9.11, 3.23], ["Zr", 3.23, 12.66, -7.36], ["Zr", -8.13, 3.6, -1.27], ["Zr", -1.63, 14.47, -5.41], ["Zr", -1.62, 7.14, -7.46], ["Zr", -14.46, 14.57, -5.35], ["Zr", -1.65, 7.21, 1.29], ["Zr", -14.4, 14.52, -1.09], ["Zr", -14.54, 7.07, -3.2], ["Zr", 0.0, 20.1, -1.12], ["Zr", -0.06, 12.71, -3.22], ["Zr", -6.36, 9.03, -14.1], ["Zr", -12.8, 12.57, -7.49], ["Zr", 0.04, 9.09, -1.02], ["Zr", -6.56, 12.61, 5.35], ["Zr", -12.74, 9.17, -5.4], ["Zr", -12.91, 1.79, -7.65], ["Zr", 1.46, 14.56, -5.5], ["Zr", -4.85, 18.05, 1.06], ["Zr", -11.33, 14.41, -9.64], ["Zr", 1.53, 7.17, -3.15], ["Zr", -11.11, 14.55, -5.36], ["Zr", -11.28, 7.17, -7.61], ["Zr", -16.06, 9.11, -1.14], ["Zr", -9.59, 12.58, -11.82], ["Zr", -11.31, 3.6, -5.51], ["Zr", -9.61, 9.21, -9.87], ["Zr", -16.01, 12.71, -3.24], ["Zr", -14.48, 3.78, -5.24], ["Zr", -1.49, 18.14, 1.11], ["Zr", -8.02, 14.72, -9.87], ["Zr", -7.93, 7.23, -11.94]]}, "run_times": ["relaxations with the learned potential PET-MAD, and not DFT, 4 runs (192 atoms): 27 to 34 s each on 4 vCPUs (AMD EPYC).", "PBEsol relaxation, in VASP, 4 runs (192 atoms): 2,532 to 3,774 s each on 32 vCPUs (AMD EPYC, Intel Xeon).", "r²SCAN single point with optical matrix elements, in VASP, 6 runs (192 atoms): 3,716 to 7,848 s each on 32 vCPUs (AMD EPYC, Intel Xeon).", "PBEsol single point with optical matrix elements, in VASP, 6 runs (192 atoms): 1,561 to 5,127 s each on 32 vCPUs (AMD EPYC, Intel Xeon).", "LDA single point with optical matrix elements, in VASP, 6 runs (192 atoms): 1,831 to 2,147 s each on 32 vCPUs (AMD EPYC, Intel Xeon)."]}